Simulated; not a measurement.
{"formula": "Cs2RbGaF6", "space_group": "Fm-3m", "property": "spin–orbit splittings at the band edges", "method": {"name": "r²SCAN with spin–orbit coupling", "program": "dft", "known_error": "In our tests on 11 semiconductors with no atom heavier than tellurium, r²SCAN's split-off energies were typically 5% under the measured ones (in Carrier and Wei, arXiv:cond-mat/0403409), while its gaps are usually too narrow, and its spin splittings have had only one test against measurement (Sakano et al., arXiv:1205.3005)."}, "notes": ["The bands, and so the gap, were made self-consistent with spin–orbit coupling, with no atom moved.", "The crystal has an inversion, which with time reversal keeps every level twofold, so no band's spins are split.", "The remaining notes are on the crystal's structure and ground state.", "The gap of a halide in r²SCAN is typically 25 to 35% too narrow, by our tests."], "structure": {"cell": {"a": 9.154}, "sites": [["Cs", "8c", 0.25, 0.25, 0.25], ["Rb", "4a", 0, 0, 0], ["Ga", "4b", 0.5, 0.5, 0.5], ["F", "24e", 0.2922, 0, 0]], "relaxed_in": "r²SCAN", "starting_structure": "a calculated one from the Materials Project"}, "values": {"r²SCAN_gap_without_the_coupling_eV": 7.2, "r²SCAN_gap_with_the_coupling_eV": 7.2, "valence_top_at": "Γ", "conduction_bottom_at": "Γ", "valence_split_off_energy_eV": 0.032, "valence_spin_splitting_meV": 0, "valence_spin_splitting_coefficient_α_eV_Å": 0, "conduction_spin_splitting_meV": 0, "conduction_spin_splitting_coefficient_α_eV_Å": 0}, "ground_state": {"method": "r²SCAN", "program": "dft", "energy_above_hull_meV_per_atom": 0, "magnetic_order": "none"}, "notes_on_the_results": {"notes": ["Without the coupling, the valence edge at Γ is a threefold level. With it, the edge there is fourfold, counting spins, and a twofold level lies 32 meV lower, which is the split-off energy.", "Without the coupling, the conduction edge isn't a threefold level that lies clear of the other bands, so it gets no split-off energy."]}, "run_times": {"this_property": ["r²SCAN+SOC single point with band energies (10 atoms, 4×4×4 k-mesh, with a search for the band edges over many further k-points): 5 s on 16 vCPUs (AMD EPYC)."]}}